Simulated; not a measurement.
{"formula": "CuS2Cl6", "space_group": "P-1", "property": "refractive index and optical absorption", "method": {"name": "r²SCAN+rVV10 by independent particles, moved to HSE06's gap, without excitons, local fields, phonons or spin–orbit coupling", "program": "dft", "known_error": "We have no test on magnets, and in our tests on 54 other crystals with direct gaps over 1.2 eV, it missed the refractive index measured below the gap by 3% on average."}, "notes": ["The onsets share the error of HSE06's gap. In our tests on 44 magnetic insulators of 3d metals, HSE06 missed the measured gap, mostly an edge of absorption, by 0.7 eV on average, and was usually too wide.", "The remaining notes are on the crystal's structure and ground state.", "r²SCAN binds monovalent Cu in halides too weakly against divalent Cu and the metal, by 0.3 to 0.5 eV for each Cu atom in our tests against measurement. So it makes the real CuCl, CuBr and CuI unstable, and halides with less Cu too stable.", "A non-collinear magnetic order, of which none was calculated, may be lower.", "Without a U, the gap in r²SCAN+rVV10 of a compound with moments on an open d shell can be several times too narrow.", "r²SCAN+rVV10 can choose the wrong magnetic order, or give one to a crystal that really has none."], "caution": "Some of these results are doubtful; see the notes after them.", "values": {"refractive_index_at_long_wavelengths": 2.12, "electronic_permittivity": 4.52, "refractive_index_at_589_nm": 2.73, "refractive_index_at_589_nm_by_polarisation": {"at 19° from a": 2.07, "at 19° from b": 2.79, "nearly perpendicular to the ab plane": 3.2}, "birefringence_at_long_wavelengths": 0.438, "birefringence_at_589_nm": 1.135, "abbe_number": null, "onset_of_direct_absorption_at_1_per_μm_eV": 2.15, "onset_above_band_gap_eV": 0.06, "onset_of_direct_absorption_at_10_per_μm_eV": 2.16, "direct_absorption_at_589_nm_per_μm": 0, "efficiency_of_an_ideal_solar_cell_0.5_μm_thick_by_direct_absorption_percent": 12.2}, "structure": {"cell": {"a": 3.796, "b": 7.261, "c": 8.149, "alpha": 102.48, "beta": 103.08, "gamma": 90.13}, "sites": [["Cu", "1a", 0, 0, 0], ["S", "2i", 0.3167, 0.2335, 0.235], ["Cl", "2i", 0.079, 0.4784, 0.2104], ["Cl", "2i", 0.2355, 0.1965, 0.4627], ["Cl", "2i", 0.3216, 0.1472, 0.8615]], "relaxed_in": "r²SCAN+rVV10", "starting_structure": "a calculated one, made by putting other elements into a structure from the Materials Project or the Crystallography Open Database and relaxing it with the learned potential PET-OMat"}, "ground_state": {"method": "r²SCAN+rVV10", "program": "dft", "energy_above_hull_meV_per_atom": 28, "magnetic_order": "antiferromagnetic"}, "notes_on_the_results": {"notes": ["Every transition is moved up by 1.27 eV, which makes the least direct gap 2.15 eV, as in HSE06. The band gap in HSE06 is 2.08 eV, and without phonons nothing is absorbed between the two.", "The transition across r²SCAN+rVV10's least direct gap is weak: its Kane energy 2|p|²/m is 0.10 eV, as a mean over polarisations. No transition at that point up to 3.0 eV higher has a mean Kane energy of 1 eV. But absorption is strong just above that gap, so the transition across the least direct gap doesn't describe the edge.", "The polarisations' onsets lie close together: their spread, from where one reaches 1 per μm to where all do, is 0.01 eV.", "Up to 9 eV, the mean ε₂, smoothed by 0.1 eV, has peaks of 2.6 at 2.2 eV, 3.7 at 2.9 eV, 4.0 at 6.1 eV and 2.5 at 8.0 eV.", "The mean index doesn't rise from 656 nm to 486, where it is 2.35 and 2.33, so it has no Abbe number.", "Sunlight (AM1.5G) offers 12.8 mA/cm² above the band gap of 2.08 eV, of which a film 500 nm thick on a mirror, with no reflection at its front, absorbs 7.5 by direct transitions. With only the radiative loss of a perfect absorber with that gap, a film's efficiency would be 12.2%. That is as uncertain as the absorption near the edge.", "The shift exceeds the gap that it corrects, so the strength of the absorption near the edge is uncertain. Where that absorption is strong, the index is uncertain too, even at long wavelengths. In a magnet one shift for all transitions is crude, and those within an ion's own shell, which colour many such crystals, are missing. Local fields would lower the index and the absorption most for light polarised perpendicular to its chains."]}, "run_times": {"this_property": ["HSE06 single point with band energies (18 atoms, 18 k-points, bands at 8 k-points, spin-polarised): 50 s on 16 vCPUs (Intel Xeon).", "r²SCAN+rVV10 single point with independent-particle optics (18 atoms, 96 k-points, 48-point k-mesh for the optics, 152 bands, k·p interpolation between the k-points, spin-polarised): 67 s on 16 vCPUs (Intel Xeon).", "r²SCAN+rVV10 single point with independent-particle optics (18 atoms, 96 k-points, 1 k-point for the optics, 27 empty bands, spin-polarised): 31 s on 16 vCPUs (AMD EPYC).", "Together these used 39 vCPU-minutes."]}}